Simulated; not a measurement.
{"formula": "CrPdAu6", "space_group": "P4/mmm", "property": "plasma frequency and Fermi velocity", "method": {"name": "r²SCAN", "program": "The DFT code and BoltzTraP2 26.3.1", "known_error": "In our tests on 28 metals, its plasma frequencies missed the measured ones by 13% in the median and were mostly too high, most of all in the magnets Fe and FeSn, at 1.7 and 2.6 times the measured."}, "notes": ["BoltzTraP2 interpolated the bands from 525 irreducible k-points. The sums over the Fermi surface are at 300 K, without spin–orbit coupling. The plasma frequency is Drude's, unscreened. All electrons are taken to have one mean free path λ, which isn't calculated. Correlations that make electrons heavier are left out.", "These are the figures of the magnetic order that is given, and can change much with that order.", "The remaining notes are on the crystal's structure and ground state.", "r²SCAN puts the magnetic metals Cr, Fe and Co too low in energy beside many of their compounds, so one that has been made can seem unstable, most of all where that element is among its competing phases.", "r²SCAN can give a metal moments that are too large, or that the real one lacks, and can choose the wrong order."], "structure": {"cell": {"a": 4.082, "c": 8.143}, "sites": [["Cr", "1a", 0, 0, 0], ["Pd", "1b", 0, 0, 0.5], ["Au", "1c", 0.5, 0.5, 0], ["Au", "1d", 0.5, 0.5, 0.5], ["Au", "4i", 0, 0.5, 0.2496]], "relaxed_in": "r²SCAN", "starting_structure": "a calculated one from the Alexandria database"}, "values": {"plasma_frequency_eV": 5.17, "rms_fermi_velocity_1e5_m_per_s": 7.53, "resistivity_times_mean_free_path_1e-16_ohm_m2": 15.1, "lowest_plasma_frequency_eV": 4.24, "highest_plasma_frequency_eV": 5.58, "resistivity_times_mean_free_path_along_best_axis_1e-16_ohm_m2": 13.5, "resistivity_times_mean_free_path_along_worst_axis_1e-16_ohm_m2": 19.6}, "ground_state": {"method": "r²SCAN", "program": "dft", "energy_above_hull_meV_per_atom": 14, "magnetic_order": "antiferromagnetic"}, "notes_on_the_results": {"notes": ["The plasma frequency is 5.58 eV in the ab plane and 4.24 along c, with a root mean square of 5.17. On their own k-mesh, these sums have 0.31 states per eV and atom at the Fermi level.", "The resistivity times λ is 13.5 × 10⁻¹⁶ Ω m² in the ab plane and 19.6 along c, with a harmonic mean of 15.1."]}, "run_times": {"this_property": ["r²SCAN single point with band energies, 8 runs (16 atoms, 400 k-points, spin-polarised): from 41 s (bands at 34 k-points) to 2.6 min (bands at 320 k-points) on 16 vCPUs (AMD EPYC), summing to 11 min.", "BoltzTraP2, band interpolation and Boltzmann transport, 4 runs (16 atoms, 16 bands): from 10 s (34 irreducible k-points) to 15 s (187 irreducible k-points) on 4 vCPUs (AMD EPYC), summing to 50 s.", "Together these used 3.1 vCPU-hours."]}}